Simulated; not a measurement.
{"formula": "LaInO3", "space_group": "P6_3/mmc", "property": "refractive index and optical absorption", "method": {"name": "r²SCAN by independent particles, moved to HSE06's gap, without excitons, local fields, phonons or spin–orbit coupling", "program": "dft", "known_error": "In our tests on 54 crystals with direct gaps over 1.2 eV, it missed the refractive index measured below the gap by 3% on average, while Abbe numbers were about a quarter too high, and absorption near the edge was often only half the measured."}, "notes": ["r²SCAN misplaces the f levels of La, so the transitions from or to them are unreliable.", "The onsets share the error of HSE06's gap. In our tests on 31 oxides and halides of Zn, Cd, Ga, In, Ge, Sn or Sb, HSE06's gap was nearly always narrower than the measured one, by 0.55 eV on average.", "The remaining notes are on the crystal's structure and ground state.", "The gap in r²SCAN is typically 20 to 30% too narrow, by our tests."], "structure": {"cell": {"a": 3.837, "c": 12.318}, "sites": [["La", "2a", 0, 0, 0], ["In", "2c", "1/3", "2/3", 0.25], ["O", "2b", 0, 0, 0.25], ["O", "4f", "1/3", "2/3", 0.0818]], "relaxed_in": "r²SCAN", "starting_structure": "a calculated one from the Alexandria database"}, "values": {"refractive_index_at_long_wavelengths": 1.97, "electronic_permittivity": 3.9, "refractive_index_at_589_nm": 2.02, "refractive_index_at_589_nm_by_polarisation": {"across c": 2.03, "along c": 2.0}, "birefringence_at_long_wavelengths": 0.028, "birefringence_at_589_nm": 0.03, "abbe_number": 28, "onset_of_direct_absorption_at_1_per_μm_eV": 4.02, "onset_above_band_gap_eV": 0.39, "onset_of_direct_absorption_at_10_per_μm_eV": 4.6, "direct_absorption_at_589_nm_per_μm": 0, "efficiency_of_an_ideal_solar_cell_0.5_μm_thick_by_direct_absorption_percent": 0.0}, "ground_state": {"method": "r²SCAN", "program": "dft", "energy_above_hull_meV_per_atom": 30, "magnetic_order": "none"}, "notes_on_the_results": {"notes": ["Every transition is moved up by 0.99 eV, which makes the least direct gap 3.94 eV, as in HSE06. The band gap in HSE06 is 3.64 eV, and without phonons nothing is absorbed between the two.", "The transition across r²SCAN's least direct gap, at Γ, is allowed: its Kane energy 2|p|²/m is 1.15 eV, as a mean over polarisations (0.00 across c and 3.4 along c). Another strong transition lies only 0.12 eV higher, and isn't counted.", "Some polarisation reaches 1 per μm at 3.95 eV, and at 4.06 eV all of them do, a spread of 0.10 eV. By axis, it is first reached at 4.06 eV across c and 3.95 eV along c.", "Up to 11 eV, the mean ε₂, smoothed, has peaks of 2.2 at 5.4 eV, 4.2 at 7.2 eV, 4.8 at 8.4 eV and 5.0 at 10.7 eV.", "The remaining notes are on the crystal's structure and ground state.", "The crystal lies 30 meV per atom above another structure of this formula, a measured one (COD 2013696) in space group Pnma."]}, "run_times": {"this_property": ["HSE06 single point with band energies (10 atoms, 72 k-points, bands at 1 k-point): 16 s on 16 vCPUs (AMD EPYC).", "r²SCAN single point with independent-particle optics, 2 runs (10 atoms, 192 k-points): 6 s (1 k-point for the optics, 41 empty bands) and 2.2 min (57 empty bands) on 4 vCPUs (AMD EPYC).", "Together these used 14 vCPU-minutes."]}}